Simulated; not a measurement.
{"material": "amorphous Si₅₅B₂₉H₁₁C₅ at 2.268 g/cm³", "family": "covalent amorphous films", "design": {"base": "Si", "second": "C", "second_percent": 5, "third": "B", "third_percent": 29, "fourth": "H", "fourth_percent": 11, "packing": 98}, "nominal_atomic_percent": {"B": 29.0, "C": 5.0, "H": 11.0, "Si": 55.0}, "method": "One cell of this glass, which learned potentials quenched from the melt and DFT then relaxed. One cell's values scatter about the glass's. Springs hindered gas molecules from forming while it was hot, and where there is Si they also hinder any O from bonding to C or H. The density is an input. So fast a quench leaves far more dangling bonds than a real film has, and the composition may really crystallise or unmix. VASP then calculated the cells in r²SCAN+rVV10 at one k-point, without spin. A learned potential proposes how the ions follow a strain or a field, and directions in which it slides are pinned. That can leave one cell's modulus a fifth too high. The moduli are Voigt's averages, an upper bound. Neighbours are counted within 0.4 Å of the sum of their covalent radii but not across four-membered rings, and their means are over the atoms other than hydrogen. The mean bond length averages each kind of bond's median, and leaves out bonds to hydrogen. The formation energy is from the elements' crystals and molecules, with no correction. The electrons' responses are plain r²SCAN's. The spectrum is of independent electrons on a finer mesh, with the empty bands raised by HSE06's shift. The index is at 633 nm, from ε∞ in a finite field, with that spectrum's dispersion.", "check_against_measurements": {"summary": "Against measurements on deposited films, at their measured densities, this method's mean error, and its root-mean-square error in a change, were: Young's modulus 15% high and 31% (9 cases, and 4 with no value); index 31% high and 76% (10 cases, and 7 with no value); dielectric constant κ 4% low and 23% (13 cases, and 1 with no value). Over amorphous materials of all sorts, they were 1% high and 2% for 50 bond lengths, and 1% high and 13% for 53 coordination numbers. The index did no better than predicting no change. No formation energy or thermal conductivity was compared.", "properties": {"Young's modulus": {"bar": "missed, with an error in a change of 31%, against a bar of 22% and 143% for predicting no change", "least_change_taken_as_resolved": "37%"}, "dielectric constant κ": {"bar": "missed, with an error in a change of 23%, against a bar of 15% and 40% for predicting no change", "least_change_taken_as_resolved": "27%"}, "mean bond length": {"bar": "missed, with an error in a change of 2.7% among films, against a bar of 2% and 22% for predicting no change", "least_change_taken_as_resolved": "4%"}, "mean coordination number": {"bar": "missed, with an error in a change of 13% (15% among films), against a bar of 10% and 69% for predicting no change", "least_change_taken_as_resolved": "17%"}}, "failed": {"refractive index": "an error in a change of 76%, against a bar of 3.5% and 18% for predicting no change"}}, "atoms_in_the_cell": {"B": 32, "C": 6, "H": 12, "Si": 61}, "density_g_per_cm3": 2.268, "youngs_modulus_gpa": 141.409, "mean_coordination": 4.485, "mean_bond_length_angstrom": 2.086, "formation_energy_ev_per_atom": 0.228, "pressure_gpa": -0.296, "bulk_modulus_gpa": 88.389, "shear_modulus_gpa": 57.327, "hse06_gap_between_levels_at_gamma_ev": 0.58, "failures": ["It gave no response to a field. Its ε∞ was very uneven or far too large, as a level in the gap can make it, and is left out."], "structure_from_the_learned_potential": {"cubic_cell_side_angstrom": 11.621, "positions_angstrom": {"B": [[11.589, 9.766, 10.776], [6.714, 10.435, 5.605], [10.883, 3.352, 0.426], [5.75, 9.25, 4.988], [6.953, 2.567, 1.773], [9.952, 2.921, 10.595], [8.492, 6.803, 4.928], [10.451, 1.649, 0.162], [5.241, 5.112, 0.409], [1.597, 1.961, 11.031], [0.298, 0.781, 11.13], [0.652, 1.49, 9.56], [11.321, 4.102, 10.444], [11.075, 2.799, 9.232], [7.906, 4.994, 8.607], [0.944, 3.481, 11.537], [8.535, 7.989, 6.174], [8.201, 6.747, 9.079], [1.1, 3.165, 9.814], [9.531, 6.03, 8.224], [7.331, 4.225, 6.981], [10.58, 1.307, 10.076], [9.15, 7.67, 7.816], [9.398, 1.605, 6.564], [5.971, 4.981, 7.787], [11.232, 9.966, 3.021], [5.705, 6.604, 7.284], [9.064, 4.764, 7.115], [6.065, 5.327, 6.079], [9.578, 6.539, 6.453], [0.445, 2.007, 0.768], [6.531, 6.238, 8.851]], "C": [[0.766, 1.274, 2.134], [3.904, 4.751, 1.138], [4.298, 0.665, 2.795], [4.372, 1.159, 4.053], [0.666, 1.706, 3.394], [0.76, 10.898, 11.536]], "H": [[10.388, 10.186, 10.264], [0.531, 9.7, 9.52], [4.589, 7.036, 7.315], [7.861, 1.872, 1.383], [6.786, 5.595, 3.438], [9.832, 8.541, 8.264], [1.885, 3.697, 9.112], [10.412, 3.982, 1.314], [1.74, 3.938, 0.727], [9.695, 1.065, 0.873], [3.835, 3.691, 1.401], [1.138, 0.837, 8.683]], "Si": [[6.298, 6.677, 2.479], [11.281, 6.745, 5.35], [8.091, 3.627, 10.156], [9.635, 11.055, 3.759], [2.771, 4.299, 6.411], [7.066, 8.083, 7.872], [3.191, 10.742, 2.69], [2.523, 7.458, 2.579], [9.842, 11.35, 7.136], [1.768, 6.395, 6.311], [6.974, 4.106, 0.537], [5.598, 2.344, 4.81], [4.581, 4.49, 4.935], [7.574, 2.875, 3.685], [4.023, 0.535, 7.597], [0.154, 9.007, 4.691], [5.276, 1.41, 1.38], [3.844, 9.772, 4.772], [4.141, 4.274, 8.382], [3.192, 6.022, 9.753], [6.445, 8.401, 11.095], [8.165, 10.248, 2.139], [4.15, 5.727, 2.744], [3.555, 10.235, 8.873], [3.553, 1.342, 11.266], [4.478, 2.126, 9.255], [1.489, 9.315, 8.206], [2.294, 8.124, 4.808], [0.31, 10.555, 6.438], [11.111, 5.979, 9.561], [1.42, 6.98, 8.539], [7.92, 4.893, 5.132], [0.767, 3.069, 6.13], [11.391, 3.219, 4.048], [2.632, 10.743, 11.08], [7.565, 2.186, 7.092], [5.914, 9.662, 9.2], [9.321, 6.805, 3.042], [6.545, 7.438, 5.527], [9.544, 11.384, 9.417], [10.02, 8.796, 1.927], [8.125, 6.029, 1.161], [3.284, 0.354, 5.385], [8.57, 7.415, 10.95], [6.049, 0.523, 6.415], [8.654, 9.985, 5.706], [1.059, 0.951, 5.154], [0.722, 6.574, 1.424], [10.943, 7.875, 11.378], [5.462, 9.468, 1.216], [6.503, 8.922, 3.165], [9.479, 1.757, 4.542], [6.711, 11.324, 0.632], [5.354, 6.458, 10.508], [6.799, 1.909, 9.289], [11.259, 5.516, 3.283], [0.873, 11.033, 1.875], [3.278, 9.097, 1.002], [7.29, 11.389, 9.989], [10.389, 3.168, 7.363], [2.363, 5.344, 0.225]]}}, "structure_relaxed_by_dft": {"cubic_cell_side_angstrom": 11.621, "positions_angstrom": {"B": [[11.614, 9.766, 10.79], [6.757, 10.476, 5.696], [10.865, 3.369, 0.393], [5.743, 9.328, 5.056], [6.939, 2.517, 1.782], [9.944, 2.907, 10.562], [8.599, 6.751, 4.961], [10.438, 1.66, 0.144], [5.254, 4.972, 0.265], [1.597, 1.976, 11.002], [0.298, 0.78, 11.109], [0.651, 1.492, 9.531], [11.303, 4.099, 10.408], [11.067, 2.789, 9.201], [7.873, 4.992, 8.542], [0.932, 3.49, 11.506], [8.557, 8.021, 6.129], [8.215, 6.731, 9.054], [1.089, 3.171, 9.783], [9.566, 6.048, 8.176], [7.347, 4.295, 6.881], [10.58, 1.295, 10.065], [9.153, 7.702, 7.8], [9.374, 1.605, 6.535], [5.961, 4.975, 7.746], [11.217, 9.981, 3.034], [5.677, 6.624, 7.267], [9.063, 4.775, 7.124], [6.011, 5.382, 6.044], [9.615, 6.567, 6.453], [0.435, 2.025, 0.747], [6.543, 6.202, 8.829]], "C": [[0.791, 1.305, 2.1], [3.947, 4.731, 1.098], [4.324, 0.633, 2.907], [4.478, 1.101, 4.197], [0.7, 1.753, 3.357], [0.774, 10.897, 11.538]], "H": [[10.343, 10.155, 10.264], [0.499, 9.646, 9.525], [4.571, 7.093, 7.328], [7.838, 1.772, 1.457], [6.782, 5.511, 3.469], [9.825, 8.575, 8.272], [1.859, 3.717, 9.067], [10.388, 4.012, 1.278], [1.676, 3.982, 0.734], [9.682, 1.076, 0.864], [3.825, 3.688, 1.432], [1.135, 0.848, 8.641]], "Si": [[6.313, 6.731, 2.527], [11.332, 6.763, 5.36], [8.09, 3.578, 10.077], [9.62, 11.13, 3.736], [2.754, 4.296, 6.403], [7.067, 8.069, 7.902], [3.131, 10.796, 2.824], [2.525, 7.472, 2.586], [9.848, 11.363, 7.149], [1.789, 6.404, 6.329], [6.974, 3.995, 0.489], [5.653, 2.384, 4.816], [4.532, 4.508, 4.89], [7.598, 2.852, 3.651], [3.989, 0.537, 7.682], [0.161, 9.009, 4.711], [5.24, 1.385, 1.469], [3.819, 9.786, 4.87], [4.126, 4.267, 8.366], [3.194, 6.041, 9.723], [6.465, 8.296, 11.102], [8.164, 10.303, 2.137], [4.177, 5.751, 2.722], [3.564, 10.209, 8.907], [3.533, 1.346, 11.332], [4.455, 2.138, 9.309], [1.511, 9.328, 8.169], [2.295, 8.135, 4.819], [0.319, 10.59, 6.438], [11.121, 5.977, 9.53], [1.43, 7.014, 8.556], [7.716, 4.949, 4.89], [0.758, 3.081, 6.101], [11.402, 3.25, 4.005], [2.668, 10.724, 11.114], [7.567, 2.264, 6.986], [5.91, 9.613, 9.23], [9.332, 6.756, 3.001], [6.547, 7.53, 5.565], [9.535, 11.358, 9.433], [9.981, 8.807, 1.972], [8.049, 5.96, 1.178], [3.277, 0.346, 5.474], [8.597, 7.3, 10.966], [6.027, 0.519, 6.54], [8.693, 10.024, 5.697], [1.093, 0.958, 5.122], [0.74, 6.564, 1.415], [10.966, 7.872, 11.409], [5.525, 9.316, 1.252], [6.592, 8.932, 3.272], [9.517, 1.806, 4.513], [6.611, 11.277, 0.662], [5.366, 6.383, 10.465], [6.762, 1.862, 9.2], [11.29, 5.521, 3.289], [0.876, 11.058, 1.896], [3.31, 9.173, 1.133], [7.262, 11.36, 10.019], [10.389, 3.176, 7.338], [2.395, 5.357, 0.205]]}}, "run_times": ["melt and quenches on learned NEPs in LAMMPS, and an anneal on PET-MAD-S 1.6, 6 runs (105 to 111 atoms): 3,673 to 6,217 s each on 4 vCPUs (AMD EPYC, Intel Xeon).", "r²SCAN+rVV10 relaxation in VASP, 6 runs (105 to 111 atoms): 377 to 808 s each on 16 vCPUs (AMD EPYC, Intel Xeon).", "r²SCAN response to a field in VASP, with no result, 2 runs: 36 to 56 s each on 16 vCPUs (Intel Xeon).", "r²SCAN+rVV10 elastic constants in VASP, 6 runs (105 to 111 atoms): 533 to 1,188 s each on 16 vCPUs (AMD EPYC).", "HSE06 levels in VASP, 4 runs (109 to 111 atoms): 69 to 164 s each on 16 vCPUs (AMD EPYC).", "r²SCAN optical spectrum in VASP, 4 runs (109 to 111 atoms): 200 to 512 s each on 16 vCPUs (AMD EPYC, Intel Xeon).", "r²SCAN response to a field in VASP, 2 runs (109 to 111 atoms): 891 to 1,443 s each on 16 vCPUs (AMD EPYC, Intel Xeon).", "r²SCAN+rVV10 force constants in VASP, 2 runs (109 to 111 atoms): 381 to 618 s each on 16 vCPUs (AMD EPYC)."]}